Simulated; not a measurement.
{"formula": "CrAsO4", "space_group": "Imma", "property": "surface energy and band edges", "of": {"face": "(0 1 0)", "terminations": ["CrO3, with As at 0.89 Å beneath it as cut", "AsO2, with CrO3 at 1.46 Å beneath it as cut"]}, "method": {"name": "r²SCAN+U (U = 1 eV on Cr) on a slab", "program": "dft"}, "notes": ["The cut breaks 5.8 Cr–O (2.01 Å) and 2.9 As–O (1.67 Å) bonds per nm², for the two new faces together.", "The slab's two sides differ, so its energy and stress are their means, and any pair of numbers is in the order of the terminations.", "With a U, the d or f electrons at a face may have several states, and no other was sought.", "The slab is bare and stoichiometric. A learned potential (PET-OMat) chose its cut.", "The remaining notes are on the crystal's structure and ground state.", "A real form can lie above another if it is made at high pressure or temperature. DFT can also misrank two forms, as r²SCAN puts rutile above anatase, and hcp Co above bcc.", "In our tests on oxides, the gap in r²SCAN with a U missed measured ones by 0.5 eV on average, and was about as often too wide as too narrow.", "r²SCAN+U can choose the wrong magnetic order, or give one to a crystal that really has none."], "caution": "Some of these results are doubtful; see the notes after them.", "values": {"mean_surface_energy_J_per_m2": null, "ionisation_energy_eV": null, "electron_affinity_eV": null}, "structure": {"cell": {"a": 10.622, "b": 13.338, "c": 6.499}, "sites": [["Cr", "4a", 0, 0, 0], ["Cr", "8g", 0.25, 0.1357, 0.25], ["As", "4e", 0, 0.25, 0.061], ["As", "8g", 0.25, 0.5742, 0.25], ["O", "8h", 0, 0.144, 0.9248], ["O", "8i", 0.1287, 0.25, 0.2199], ["O", "16j", 0.1357, 0.0184, 0.2078], ["O", "16j", 0.2146, 0.1414, 0.5452]], "relaxed_in": "r²SCAN+U (U = 1 eV on Cr)", "starting_structure": "a calculated one from the Materials Project", "slab": {"atoms": 108, "thickness_A": 20.0, "surface_cell": {"a": 6.5, "b": 10.62, "gamma": 90.0}}}, "ground_state": {"method": "r²SCAN+U", "program": "dft", "energy_above_hull_meV_per_atom": 17, "magnetic_order": "ferrimagnetic", "kind_of_order_is_decided_in_this_method": false}, "notes_on_the_results": {"notes": ["As cut, the slab has an electric field inside, from a polar cut or from charge that passes between its sides, and it wasn't relaxed. Another termination of this face needn't have one. Such a field tilts a slab's levels, and makes its energy depend on its thickness. So its figures are unreliable, and none is given as a value.", "The remaining notes are on the crystal's structure and ground state.", "The crystal lies 17 meV per atom above another structure of this formula, one from our own calculations in space group Pbcn.", "The magnetic order is undecided, since the lowest states are too close to rank with confidence.", "The gap depends on the order: in r²SCAN+U and on the same k-points, another state, with opposed spins and no net moment, has a gap that is 0.16 eV narrower."], "on_the_method": {"known_error": "None applies, since it gives no value."}}, "run_times": {"this_property": ["The learned potential PET-OMat, first guess at the structure, which DFT may not use (36 atoms): 9 s on 4 vCPUs (Intel Xeon).", "The learned potential PET-OMat, screening and relaxations of candidate slabs, 5 runs: from 2.4 min (at most 96 atoms, 1 face) to 9.5 min (at most 200 atoms, 8 faces) on 16 vCPUs, summing to 26 min.", "r²SCAN+U single point, 31 runs (spin-polarised): from 21 s (36 atoms, 32 k-points) to 21 min (108 atoms, 45 k-points, cell with vacuum) on 16 vCPUs (AMD EPYC), summing to 3.1 h.", "r²SCAN+U relaxation in a fixed cell, 8 runs (spin-polarised, cell with vacuum): from 1.7 min (72 atoms, 6 k-points, 6 steps) to 12 min (108 atoms, 24 k-points, 7 steps) on 16 vCPUs (AMD EPYC), summing to 35 min.", "r²SCAN+U single point with band energies, 3 runs (spin-polarised): from 18 s (36 atoms, 24 k-points, bands at 1 k-point) to 12 min (108 atoms, 54 k-points, bands at 14 k-points, cell with vacuum) on 16 vCPUs (AMD EPYC), summing to 17 min.", "HSE06 single point with band energies (36 atoms, 24 k-points, bands at 3 k-points, spin-polarised): 96 s on 32 vCPUs (AMD EPYC).", "HSE06 single point (72 atoms, 2 k-points, spin-polarised, cell with vacuum): 2.5 min on 16 vCPUs (AMD EPYC).", "HSE06 single point, 2 runs (72 atoms, spin-polarised, cell with vacuum): 11 min (8 k-points) and 29 min (9 k-points) on 32 vCPUs (AMD EPYC).", "Together these used 94 vCPU-hours.", "These runs were for 8 cuts of its faces together."]}}